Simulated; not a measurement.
{"formula": "SrPaCl6", "space_group": "C2/m", "property": "relaxed structure and formation energy", "method": {"name": "r²SCAN+rVV10", "program": "dft", "known_error": "On compounds of Pa to Cm in our tests, with or without rVV10, it missed over 50 measured formation enthalpies by 0.07 to 0.08 eV per atom and 147 volumes by 2.2% on average. Its competing phases and elements may have used any of our builds. Put on one zero, their energies agreed within 0.13 meV per atom in nine of ten, but about one magnetic run in fifty ended in another state."}, "notes": ["A learned potential took the relaxation's first steps, and DFT finished it. No distortion of lower symmetry was looked for, except any that an order of spins or orbitals brings, so the crystal may be unstable against one.", "The values with spin–orbit coupling rest on a further run, with no atom moved and the spins started along c. All the others leave it out. With Pa to Cm we haven't tested the coupling's effect on the formation energy against measurement, and it can differ much between functionals and between programs.", "The hull is built from a list of measured and predicted phases of these elements, in the same method. Most of those were relaxed by a learned potential and then loosely by DFT, which in a few left the potential's cell as it was.", "In our tests the cohesive energies of Th to Cm missed by up to 1 eV per atom.", "A label such as Cl1 counts that element's sites, in the structure's order.", "Few compounds of Pa have been made, so a missing competing phase is likelier than usual.", "A partly filled 5f shell has several states in r²SCAN, and a calculation can end in one that is up to 0.1 eV per atom above the lowest, with another gap and another ranking of the magnetic orders.", "The moments on protactinium are the spins alone, without the orbital moment, which opposes the spin and is usually as large or larger. The real moments on protactinium, and their order, may be quite different, or they may vanish.", "Protactinium has no stable isotope, so this crystal is radioactive.", "With spin–orbit coupling a gap in r²SCAN+rVV10 is usually too narrow, so it needn't be nearer the real one than the gap without.", "r²SCAN+rVV10 can choose the wrong magnetic order, or give one to a crystal that really has none."], "caution": "Some of these results are doubtful; see the notes after them.", "structure": {"cell": {"a": 6.982, "b": 10.833, "c": 6.88, "beta": 104.64}, "sites": [["Sr", "2a", 0, 0, 0], ["Pa", "2d", 0, 0.5, 0.5], ["Cl", "4i", 0.2341, 0, 0.7126], ["Cl", "8j", 0.2143, 0.3341, 0.7468]], "relaxed_in": "r²SCAN+rVV10", "before_relaxation": {"source": "a calculated one from the Open Quantum Materials Database", "space_group": "C2/m", "cell": {"a": 7.01, "b": 11.427, "c": 6.945, "beta": 104.88}, "sites": [["Sr", "2a", 0, 0, 0], ["Pa", "2d", 0, 0.5, 0.5], ["Cl", "4i", 0.2518, 0, 0.7285], ["Cl", "8j", 0.2234, 0.3427, 0.7374]]}}, "values": {"formation_energy_eV_per_atom": -2.478, "energy_above_hull_meV_per_atom": 57, "cohesive_energy_eV_per_atom": 4.56, "band_gap_eV": 1.21, "gap_is_direct": false, "least_direct_gap_eV": 1.23, "density_g_per_cm3": 3.51, "volume_Å3_per_atom": 31.47, "magnetic_order": "ferromagnetic", "kind_of_order_is_decided_in_this_method": false, "net_moment_μB_per_formula_unit": 1.0, "formation_energy_with_spin_orbit_eV_per_atom": -2.476, "band_gap_with_spin_orbit_eV": 1.02, "dimensions_of_bonding": 2, "is_polar": false, "nearest_neighbours_Å": {"Pa–Cl": 2.64, "Sr–Cl": 2.87}, "neighbours": {"Sr": "6 Cl (2 at 2.87 and 4 at 2.91 Å) [SrCl₆ octahedron, angles 76 to 104°]", "Pa": "6 Cl (2 at 2.64 and 4 at 2.66 Å) [PaCl₆ octahedron, angles 85 to 95°]", "Cl1": "1 Pa at 2.64 Å and 1 Sr at 2.87 Å", "Cl2": "1 Pa at 2.66 Å and 1 Sr at 2.91 Å"}, "lowest_mixture_of_other_formulas": [{"formula": "PaCl4", "space_group": "I4_1/a", "share_of_atoms": 0.625, "formation_energy_eV_per_atom": -2.297, "structure_is_by_analogy": true}, {"formula": "SrCl2", "space_group": "Pnma", "share_of_atoms": 0.375, "formation_energy_eV_per_atom": -2.932, "structure_is_by_analogy": true}], "energy_above_that_mixture_meV_per_atom": 57}, "notes_on_the_results": {"notes": ["The lowest orders that were compared lie within 1 meV per magnetic atom of each other, so in this method the crystal would order only below about 10 K, if at all, unless other pairs of spins couple more strongly.", "Through its 6 Cl, Sr shares edges with 2 Pa, and corners with 2 Pa. Through its 6 Cl, Pa shares edges with 2 Sr, and corners with 2 Sr.", "The strongest bonds, judged by their lengths, form layers, and the shortest contact between those is Cl–Cl at 3.63 Å.", "The formation energy is relative to fcc Sr (ferromagnetic in r²SCAN+rVV10, unlike the real metal; the moments lower that metal by about 8 meV per Sr atom), tetragonal Pa and Cl₂ molecules.", "Another structure of this formula, one from Alexandria in space group R-3, lies 17 meV per atom below the crystal. That structure has a formation energy of −2.495 eV per atom and 30.6 Å³ per atom, and is listed with 8 atoms in its primitive cell. On its own mesh of k-points, that structure's gap is 1.3 eV in r²SCAN+rVV10 (a full calculation may find another magnetic order, and a gap that differs by about 1 eV).", "The PaCl₄ in the mixture lies 2 meV per atom below a measured form, which is in space group I4_1/amd (COD 4031206).", "The SrCl₂ in the mixture lies 9 meV per atom below a measured form, which is in space group Fm-3m (COD 1541509).", "The magnetic order is undecided, since the lowest states are too close to rank with confidence.", "The gap depends on the order: in r²SCAN+rVV10 and on the same k-points, another state, with opposed spins and no net moment, has a gap that is 0.05 eV wider.", "The band gap is indirect, from Γ to the zone-boundary point k = (0, 1, 0.5). Both edges of the gap belong to the majority spin. The least direct gap within one spin lies at the zone-boundary point k = (0, 0, 0.5). r²SCAN puts the filled 5f levels of protactinium too high and the empty ones too low, so the real gap may be much wider than r²SCAN's, as it was by 1.5 to 2 eV in our tests of three dioxides. Here k is in the reciprocal axes of the conventional cell."]}, "run_times": {"relaxation_and_ground_state": ["The learned potential PET-MAD, first guess at the structure, which DFT may not use (8 atoms): 15 s on 4 vCPUs (AMD EPYC).", "r²SCAN+rVV10 single point, 10 runs: from 10 s (8 atoms, 3×3×3 k-mesh, light settings) to 30 s (8 atoms, 32 k-points, spin-polarised) on 4 vCPUs (Intel Xeon), summing to 3.3 min.", "r²SCAN+rVV10 single point, 2 runs (16 atoms, 18 k-points, spin-polarised, light settings): 10 to 24 s each on 16 vCPUs (Intel Xeon).", "r²SCAN+rVV10 relaxation, 4 runs (spin-polarised): from 25 s (8 atoms, 32 k-points, 7 steps) to 36 s (16 atoms, 96 k-points, 2 steps) on 16 vCPUs (Intel Xeon), summing to 2.0 min.", "r²SCAN+rVV10 single point with band energies, 2 runs (8 atoms, 192 k-points, spin-polarised): 25 s (bands at 24 k-points) and 41 s (bands at 65 k-points) on 16 vCPUs (Intel Xeon).", "r²SCAN+rVV10 single point with band energies (8 atoms, 3×3×3 k-mesh, bands at 14 k-points, spin-polarised): 19 s on 4 vCPUs (Intel Xeon).", "r²SCAN+rVV10+SOC single point with band energies, 2 runs (8 atoms, 3×3×3 k-mesh): 14 s (with a search for the band edges over many further k-points) and 15 s (bands at 14 k-points) on 16 vCPUs (Intel Xeon).", "Together these used 82 vCPU-minutes."]}}